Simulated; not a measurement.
{"step": "Al(N(CH3)2)(CH3)2* → Al(N(CH3)2)(CH3)* + CH3*", "face": "Mo(110)", "about": "Part of a network of reactions for the thermal atomic layer deposition of Mo on itself. The slab was cut from the crystal at rev-vdW-DF2's lattice (a = 3.149 Å), and is 6.7 Å thick, with its lowest 50% of atoms held. In rev-vdW-DF2's tests of this slab with Cl, CO and an adatom, a finer k-mesh than the energies' moved an energy of adsorption by up to 0.03 eV (1.5%), a wider cell (where the site was the same) by 0.02 eV (0.8%), and more held layers by 0.02 eV (0.9%), where the percentages are of those energies' mean size. ", "method": "Plane-wave PAW DFT in our DFT code. rev-vdW-DF2 made the structures and vibrations, from starts that learned potentials proposed, and r²SCAN+rVV10, optB88-vdW and RPBE are single points on those structures. optB88-vdW is close kin to rev-vdW-DF2, so their agreement shows little, and RPBE has no dispersion, so it binds large fragments too weakly. A star marks what is adsorbed. Each fragment is alone in its cell on a clean face, where a film that grows is crowded and rough. Energies are electronic, with no zero-point energy unless they say so. The slab is Mo64, with its lowest 32 atoms held, in a cell of 1.12 nm² by 25 Å, with a dipole correction. Its k-mesh is 2×2 shifted for structures and 3×3 for energies, which are extrapolated from a Gaussian smearing of 0.2 eV. Each energy had a search for lower electronic states. rev-vdW-DF2's also tested for a magnet, and the other methods have spin only where it found one. Wavenumbers are with the slab held still, so by the reduced mass the stretch of a bond to one of its atoms is too low, by up to about half where that atom is much the lighter. Reactants and products are each at their lowest found, and apart, from runs that aren't among those timed here. Free molecules and solids were relaxed in rev-vdW-DF2 too, in cells and meshes of their own, and each method has one cutoff for them and the slab. Atoms count as bonded within 1.22 times the sum of their covalent radii plus 0.1 Å, and hollows of different stacking aren't told apart.", "search": "The learned potential PET-MAD began 18 scans and 40 guesses with the bonds half made, and refined the lowest, which it also tried at 24 other places. Another learned potential climbed from 32 copies of the lowest tops. DFT tried 3 of the lowest paths, and a lower one may exist. Moves between sites and conformers are taken to be faster than the step. One calculator jumped between all these structures, which is the likely cause of any warning on its trajectory's energy.", "known_errors": ["Against 15 barriers of small molecules on Ru, Rh, Ir and NiAl, derived from measurements (three are those of functionals that match molecular beams, one of them RPBE), the mean absolute error was 0.41 eV (46% of the mean size) in rev-vdW-DF2, 0.50 (55%) in r²SCAN+rVV10, 0.35 (39%) in optB88-vdW and 0.16 (18%) in RPBE. On average rev-vdW-DF2 put the 7 from the gas 0.56 eV (77%) too low, the 5 splittings on the surface 0.29 eV (31%) too low and the 3 recombinations 0.28 eV (22%) too high. In rev-vdW-DF2, 29 differences between them of over 0.2 eV (0.87 on average) were 58% off, and 86% had the right sign. So rev-vdW-DF2 missed our pass mark (0.2 eV and 25%, with differences under 50% off and 85% right in sign). RPBE met it. Trends between faces are barely tested. No measured case had a halogen, a precursor or a large ligand, or was on Mo or a silicide.", "In all 26 whole reactions that were checked against tabulated enthalpies (of metal halides, carbonyls and RuO₄), all four methods put the way from the gaseous precursor to the film too far uphill, by a mean 1.6 to 1.9 eV a molecule (47% to 57% of the mean size). Their spread doesn't show this error, and how it's shared among the steps is unknown.", "A random 162 steps were searched again on PET-MAD alone, about three times as hard and from another seed. In rev-vdW-DF2 its top was over 0.1 eV lower (about 14% of a typical barrier) in 24, and that much higher in 11. Only 10 of the lower ones were converged saddles that lead to the products, and those were at most 0.5 eV lower.", "As a test of the program alone, VASP made r²SCAN+rVV10 single points on the same structures for 1099 steps of smaller fragments without spin. Its barriers differed from our DFT code's by a mean 0.004 eV (0.6% of their mean size), and by at most 0.03."], "outcome": "On the lowest proposed path DFT found no saddle, and its start relaxed straight to the products. The top is no stationary point: DFT relaxed it with its reacting coordinates held where PET-MAD's path was highest, and with springs on any other bond within the adsorbate that was about to part.", "top_above_the_reactants_eV": {"r²SCAN+rVV10": -0.07, "optB88-vdW": -0.05, "RPBE": -0.08}, "top_above_the_free_molecule_eV": {"rev-vdW-DF2": -2.53, "r²SCAN+rVV10": -2.83, "optB88-vdW": -2.47, "RPBE": -0.94, "range": "1.89 eV, 86% of their mean size (0.36 eV without RPBE)", "signs": "agree"}, "reaction_energy_eV": {"rev-vdW-DF2": -0.5, "r²SCAN+rVV10": -0.51, "optB88-vdW": -0.42, "RPBE": -0.53, "range": "0.11 eV, 22% of their mean size (0.09 eV without RPBE)", "signs": "agree"}, "rates": {"about": "By transition-state theory, at kT/h over the highest in free energy of the top and the two sides, with no tunnelling, diffusion or count of equivalent paths. Where two fragments meet, a constant is per site, and is to be multiplied by both coverages. The adsorbate's atoms vibrate harmonically on a rigid slab, with imaginary modes and those under 50 cm⁻¹ raised to that, which understates the entropy of what is loosely bound.", "°C": [200, 300, 400], "forward": "In every method its free energy only falls, so it's at the theory's ceiling of kT/h, about 1e13 per s.", "backward": {"rev-vdW-DF2_zero_point_change_to_the_top_eV": 0.02, "rev-vdW-DF2_prefactor_over_the_top_at_300_°C_per_s": "1.3e+12", "log10_rate_constant_per_s": {"rev-vdW-DF2": [6.7, 7.8, 8.5], "r²SCAN+rVV10": [6.6, 7.7, 8.5], "optB88-vdW": [7.6, 8.5, 9.1], "RPBE": [6.4, 7.5, 8.3], "range": [1.2, 1.0, 0.8], "range_without_RPBE": [1.0, 0.8, 0.6]}}, "from_the_gas": {"about": "Of an ideal gas that is trapped at every collision, and then either leaves or takes this step, on 15 sites a nm².", "collisions_per_site_and_s_at_10_Pa": [8000.0, 7300.0, 6700.0], "log10_chance_per_collision": {"rev-vdW-DF2": [0.0, 0.0, 0.0], "r²SCAN+rVV10": [0.0, 0.0, 0.0], "optB88-vdW": [0.0, 0.0, 0.0], "RPBE": [0.0, 0.0, -0.2], "range": [0.0, 0.0, 0.2], "range_without_RPBE": [0.0, 0.0, 0.0]}}}, "in_rev-vdW-DF2": {"apart": {"Al(N(CH3)2)(CH3)2*": "Al to 3 Mo; C to 1 Mo; N to 1 Mo", "Al(N(CH3)2)(CH3)*": "Al to 4 Mo; N to 1 Mo", "CH3*": "C to 3 Mo"}, "along_the_path": {"top": {"eV_against_the_top_on_the_structures_mesh": 0.0, "parting_Al1–C6_Å": 2.84, "bonded": "Al to 3 Mo; C to 2 Mo; H to 1 Mo; N to 1 Mo"}, "after": {"eV_against_the_top_on_the_structures_mesh": -0.36, "parting_Al1–C6_Å": 3.88, "bonded": "Al to 4 Mo; C to 3 Mo; H to 1 Mo; N to 1 Mo"}}, "at_the_top": {"bonds_to_the_slab_Å": {"Al1–Mo(s)": [2.73, 2.73, 2.81], "C6–Mo(s)": [2.3, 2.48], "H9–Mo(s)": [2.06], "N14–Mo(s)": [2.24]}, "own_bonds_Å": {"Al1–C2": 1.97, "C6–H9": 1.15, "Al1–N14": 1.95, "C10–N14": 1.47, "N14–C15": 1.48}, "bader_charge_e": -0.39, "bader_charges_e": {"Al1": 1.6, "C2": -0.7, "C6": -0.46, "C10": 0.31, "N14": -1.32, "C15": 0.29}, "work_function_eV": {"clean": 4.84, "with_it": 4.13}, "d_band_centre_of_the_bonded_atoms_when_clean_eV": -0.21, "largest_move_of_a_slab_atom_Å": 0.16, "wavenumbers_cm-1": "62i 58 64 85 89 113 135 169 186 214 225 248 281 300 323 341 384 439 501 579 611 625 657 714 894 1008 1061 1088 1114 1162 1187 1239 1310 1367 1391 1393 1400 1403 1413 1422 1431 1437 2428 2826 2834 2849 2869 2886 2904 2909 2928 2961 3003 3013", "structure_Å": "Al1 0.00 0.00 2.24; C2 -0.38 -0.81 3.99; H3 -1.37 -0.49 4.35; H4 -0.39 -1.90 3.91; H5 0.36 -0.52 4.76; C6 2.56 -1.20 1.97; H7 2.37 -2.21 2.39; H8 2.29 -0.50 2.80; H9 3.70 -1.11 2.06; C10 1.91 2.18 2.94; H11 2.12 3.26 2.83; H12 1.98 1.92 4.02; H13 2.71 1.63 2.42; N14 0.58 1.85 2.40; C15 -0.42 2.64 3.14; H16 -0.30 2.49 4.23; H17 -0.31 3.72 2.93; H18 -1.44 2.34 2.85; Mo(s) -1.36 -0.80 0.01; Mo(s) 1.39 -0.80 0.03; Mo(s) 0.47 1.82 0.16; Mo(s) 4.09 -0.84 0.06"}}, "notes": ["Another path has a saddle in rev-vdW-DF2, at +0.22 eV from this top.", "No barrier was sought between the gas and its adsorbed state.", "In rev-vdW-DF2, r²SCAN+rVV10, optB88-vdW, RPBE the top lies below the reactants or the products, so the barrier is only the rise to the higher of those."], "run_times": ["a search for a fragment's poses with the learned potential PET-MAD (82 atoms): 497 s on 16 vCPUs (Intel Xeon).", "a search for a step's saddles with the learned potential PET-MAD (82 atoms): 935 s on 16 vCPUs (Intel Xeon).", "rev-vdW-DF2 search for a saddle and its ends in our DFT code, with the learned potential PET-MAD choosing the steps (82 atoms): 957 s on 16 vCPUs (AMD EPYC).", "rev-vdW-DF2 relaxation of a slab in our DFT code (64 atoms): 29 s on 16 vCPUs (AMD EPYC).", "rev-vdW-DF2 single point on a slab in our DFT code, with a search for lower electronic states, 3 runs (64 to 82 atoms): 20 to 281 s each on 16 vCPUs (AMD EPYC).", "r²SCAN+rVV10 single point on a slab in our DFT code, with a search for lower electronic states, 2 runs (64 to 82 atoms): 166 to 573 s each on 16 vCPUs (AMD EPYC, Intel Xeon).", "optB88-vdW single point on a slab in our DFT code, with a search for lower electronic states, 2 runs (64 to 82 atoms): 41 to 223 s each on 16 vCPUs (AMD EPYC, Intel Xeon).", "RPBE single point on a slab in our DFT code, with a search for lower electronic states, 2 runs (64 to 82 atoms): 45 to 50 s each on 16 vCPUs (AMD EPYC).", "searches for saddles and their ends with a learned potential, and not DFT (82 atoms): 26 s on one shared H100.", "rev-vdW-DF2 force constants of an adsorbate by finite differences in our DFT code, 3 runs (82 atoms): 470 to 552 s each on 16 vCPUs (AMD EPYC)."]}